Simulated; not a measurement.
{"formula": "RhSe2", "space_group": "Pa-3", "property": "Bader charges", "method": {"name": "r²SCAN, with Bader's analysis of the density", "program": "our DFT code", "known_error": "In our tests on over 100 crystals, our DFT code's and VASP's mean charges of an element differed by 0.01 e in the median, and by about 0.3 e at most, in perchlorates, where our DFT code's match a calculation with all the electrons."}, "notes": ["A Bader charge is not an oxidation state: in a salt it's usually smaller, and in an alloy it also counts how the atoms share the space.", "Our own script averages the atoms' charges, and gives any maximum of the density on a bond between two like atoms of a non-metal or metalloid to those atoms.", "Electrons between the atoms, as in an electride, count as an atom's unless the density has a maximum there.", "The remaining notes are on the crystal's structure and ground state.", "A real form can lie above another if it is made at high pressure or temperature. DFT can also misrank two forms, as r²SCAN puts rutile above anatase, and hcp Co above bcc."], "caution": "The crystal's structure or ground state is in some doubt; see the notes after the results.", "structure": {"cell": {"a": 6.049}, "sites": [["Rh", "4a", 0, 0, 0], ["Se", "8c", 0.3778, 0.3778, 0.3778]], "relaxed_in": "r²SCAN", "starting_structure": "a calculated one from the Materials Project"}, "values": {"mean_charges_e": {"Rh": 0.25, "Se": -0.12}, "mean_basin_volumes_Å3": {"Rh": 15.9, "Se": 19.7}}, "ground_state": {"method": "r²SCAN", "program": "our DFT code", "energy_above_hull_meV_per_atom": 62, "magnetic_order": "none"}, "notes_on_the_results": {"notes": ["The remaining notes are on the crystal's structure and ground state.", "The crystal lies 62 meV per atom above another structure of this formula, one from the Materials Project in space group Pnma."]}, "run_times": {"this_property": ["Our DFT code, r²SCAN single point with Bader charges (12 atoms, 432 k-points): 20 s on 4 vCPUs (AMD EPYC)."]}}